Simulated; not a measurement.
{"formula": "LaAlTe2", "space_group": "Pm", "property": "refractive index and optical absorption", "method": {"name": "r²SCAN+rVV10 by independent particles, moved to HSE06's gap, without excitons, local fields, phonons or spin–orbit coupling", "program": "dft", "known_error": "In our tests on 54 crystals with direct gaps over 1.2 eV, it missed the refractive index measured below the gap by 3% on average, while Abbe numbers were about a quarter too high, and absorption near the edge was often only half the measured."}, "notes": ["If p, d or f levels of Te form a band edge, spin–orbit coupling mixes them, which can shrink the spread between polarisations. r²SCAN+rVV10 misplaces the f levels of La, so the transitions from or to them are unreliable.", "Coordinates of k are in the reciprocal axes of the conventional cell.", "The remaining notes are on the crystal's structure and ground state.", "Without spin–orbit coupling, a narrow gap in r²SCAN+rVV10 of a compound of Sb, Te, Hg or Tl can be too wide as well as too narrow."], "caution": "Some of these results are doubtful; see the notes after them.", "structure": {"cell": {"a": 4.488, "b": 4.405, "c": 6.33, "beta": 110.51}, "sites": [["La", "1a", 0, 0, 0], ["Al", "1b", 0.3173, 0.5, 0.399], ["Te", "1a", 0.7184, 0, 0.4174], ["Te", "1b", 0.4232, 0.5, 0.8425]], "relaxed_in": "r²SCAN+rVV10", "starting_structure": "a calculated one from the Alexandria database"}, "values": {"refractive_index_at_long_wavelengths": 3.86, "electronic_permittivity": 14.9, "refractive_index_at_589_nm": 4.13, "refractive_index_at_589_nm_by_polarisation": {"along b": 3.31, "along a": 4.53, "perpendicular to the ab plane": 4.71}, "birefringence_at_long_wavelengths": 0.832, "birefringence_at_589_nm": 1.407, "abbe_number": null, "onset_of_direct_absorption_at_1_per_μm_eV": 0.93, "onset_above_band_gap_eV": 0.27, "onset_of_direct_absorption_at_10_per_μm_eV": 1.39, "direct_absorption_at_589_nm_per_μm": 39, "efficiency_of_an_ideal_solar_cell_0.5_μm_thick_by_direct_absorption_percent": 18.0}, "ground_state": {"method": "r²SCAN+rVV10", "program": "dft", "energy_above_hull_meV_per_atom": 54, "magnetic_order": "none"}, "notes_on_the_results": {"notes": ["Every transition is moved up by 0.20 eV, which makes the least direct gap 0.93 eV, as in HSE06. The band gap in HSE06 is 0.66 eV, and without phonons nothing is absorbed between the two.", "The transition across r²SCAN+rVV10's least direct gap, at a point near k = (0.47, 0, −0.37), is allowed: its Kane energy 2|p|²/m is 3.81 eV, as a mean over polarisations.", "Some polarisation reaches 1 per μm at 0.93 eV, and at 1.31 eV all of them do, a spread of 0.38 eV. The first polarisation lies along b and the last at 7° from c, 90° apart.", "Up to 8 eV, the mean ε₂, smoothed, has peaks of 18 at 2.3 eV and 14 at 3.8 eV.", "Light of 589 nm lies above the direct gap, so the index there is the real part of a complex one, which we haven't tested and which can change fast with the wavelength. The mean index doesn't rise from 656 nm to 486, where it is 4.63 and 2.76, so it has no Abbe number.", "Sunlight (AM1.5G) offers 61.1 mA/cm² above the band gap of 0.66 eV, of which a film 500 nm thick on a mirror, with no reflection at its front, absorbs 51.3 by direct transitions. With only the radiative loss of a perfect absorber with that gap, a film's efficiency would be 18.0%.", "Spin–orbit coupling, which is left out, narrows the least direct gap by 0.07 eV, and may move the onsets by as much.", "The onsets share the error of HSE06's gap. In our tests on 27 semiconductors to which it gave under 1 eV, HSE06 missed the measured gap by 0.2 eV on average."]}, "run_times": {"this_property": ["HSE06 single point with band energies (4 atoms, 150 k-points, bands at 12 k-points): 25 s on 16 vCPUs (AMD EPYC).", "r²SCAN+rVV10 single point with independent-particle optics, 2 runs (4 atoms, 270 k-points): 29 s (1 k-point for the optics, 20 empty bands) and 5.6 min (34 empty bands) on 4 vCPUs (AMD EPYC).", "Together these used 31 vCPU-minutes."]}}